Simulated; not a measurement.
{"formula": "TlYTe2O8", "space_group": "C2/c", "property": "electric field gradients and quadrupole couplings", "method": {"name": "r²SCAN", "program": "dft", "known_error": "In our tests on 74 crystals, 83 quadrupole couplings of various elements lay typically 10% from the measured ones, and within 25% four times in five, though small ones can be far off."}, "notes": ["The gradients are for atoms at rest. Vzz is the tensor's principal value of largest size. A coupling is the size of eQVzz/h, for the isotope's tabulated quadrupole moment Q (Stone, IAEA, INDC(NDS)-0833, 2021). A site's number counts its element's sites in the structure's order.", "Spin–orbit coupling is left out, which can move the gradients at and beside Tl and Te. In our tests it moved some heavy elements' by next to nothing, and Bi's in Bi₂Se₃ by over half.", "We haven't compared a gradient at Tl with measurement, so the known error doesn't cover it.", "The remaining notes are on the crystal's structure and ground state.", "The gap in r²SCAN is typically 20 to 30% too narrow, by our tests."], "caution": "Some of these results are doubtful; see the notes after them.", "structure": {"cell": {"a": 10.619, "b": 10.744, "c": 7.252, "beta": 129.3}, "sites": [["Tl", "4e", 0, 0.1991, 0.25], ["Y", "4e", 0, 0.7859, 0.25], ["Te", "8f", 0.1918, 0.4887, 0.6987], ["O", "8f", 0.0224, 0.3919, 0.9673], ["O", "8f", 0.1268, 0.0825, 0.6849], ["O", "8f", 0.182, 0.4288, 0.4325], ["O", "8f", 0.224, 0.1609, 0.1362]], "relaxed_in": "r²SCAN", "starting_structure": "a guess, made by putting other elements into another crystal's structure, and relaxing or resizing it with learned potentials"}, "values": {"sites": {"Tl": {"Vzz_1e21_V_per_m2": -2.57, "asymmetry": 0.36}, "Y": {"Vzz_1e21_V_per_m2": 3.17, "asymmetry": 0.61}, "Te": {"Vzz_1e21_V_per_m2": 12.8, "asymmetry": 0.95}, "O1": {"Vzz_1e21_V_per_m2": -11.3, "asymmetry": 0.78, "Vzz_axis": "at 87° to its shortest bond (to Te)", "isotope": "17O", "quadrupole_coupling_size_MHz": 6.98, "highest_NQR_line_MHz": 1.91}, "O2": {"Vzz_1e21_V_per_m2": 13.9, "asymmetry": 0.07, "Vzz_axis": "towards a neighbouring Te", "isotope": "17O", "quadrupole_coupling_size_MHz": 8.63, "highest_NQR_line_MHz": 2.59}, "O3": {"Vzz_1e21_V_per_m2": 14.4, "asymmetry": 0.6, "Vzz_axis": "at 19° to its shortest bond (to Te)", "isotope": "17O", "quadrupole_coupling_size_MHz": 8.92, "highest_NQR_line_MHz": 2.52}, "O4": {"Vzz_1e21_V_per_m2": 13.8, "asymmetry": 0.15, "Vzz_axis": "towards a neighbouring Te", "isotope": "17O", "quadrupole_coupling_size_MHz": 8.56, "highest_NQR_line_MHz": 2.56}}}, "ground_state": {"method": "r²SCAN", "program": "dft", "energy_above_hull_meV_per_atom": 3, "magnetic_order": "none"}, "notes_on_the_results": {"notes": ["By Löwdin's projections, O2's p orbital along the axis of Vzz holds 1.44 electrons, and the two across it 1.80 each on average; O3's p orbital along the axis of Vzz holds 1.44 electrons, and the two across it 1.80 each on average; O4's p orbital along the axis of Vzz holds 1.44 electrons, and the two across it 1.80 each on average. These counts move charge from anions to cations, so they compare only between sites with like neighbours, and to about 0.03 electron. In our tests such counts followed large changes of a gradient, but not always those of about 10%.", "Where the asymmetry is near 1, Vzz's sign and axis say little."]}, "run_times": {"this_property": ["r²SCAN single point with electric field gradients (24 atoms, 5×5×5 k-mesh): 18 s on 16 vCPUs (Intel Xeon).", "r²SCAN single point (24 atoms, 5×5×5 k-mesh): 20 s on 16 vCPUs (AMD EPYC).", "Together these used 10 vCPU-minutes."]}}